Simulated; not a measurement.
{"formula": "BaSr3Ti4O12", "space_group": "P4/mmm", "property": "phonon spectrum", "method": {"name": "harmonic phonons by finite displacements in r²SCAN", "program": "Our DFT code for the forces and phonopy 4.13 for the interpolation, with our own scripts for the force constants and sums", "known_error": "In our tests of r²SCAN, 11 of 136 crystals with a measured structure had an imaginary mode, and in 7 crystals whose lowest mode was at 20i to 73i cm⁻¹, VASP's lay within 9 cm⁻¹ of it."}, "notes": ["The force constants are from frozen waves at 8 distinct wavevectors, on a superlattice that is at least 11 Å across.", "The LO–TO splitting is from Born charges and ε∞ found by perturbation theory in our DFT code with r²SCAN.", "The optical frequencies at Γ are without the shift of the longitudinal modes.", "The zone's boundary is listed only where a wave doubles the cell.", "The dispersion's lines are in the reciprocal axes of the conventional cell, and run from Γ up to the wave that doubles the primitive cell. A point with * is interpolated, which is least sure for the lowest branches, and can make a real mode imaginary. At ζ = 0 the longitudinal modes have their shift for that direction.", "A negative frequency is an imaginary one.", "The remaining notes are on the crystal's structure and ground state.", "The gap in r²SCAN is typically 20 to 30% too narrow, by our tests."], "caution": "Some of these results are doubtful; see the notes after them.", "structure": {"cell": {"a": 3.929, "c": 15.716}, "sites": [["Ba", "1a", 0, 0, 0], ["Sr", "1b", 0, 0, 0.5], ["Sr", "2g", 0, 0, 0.2524], ["Ti", "2h", 0.5, 0.5, 0.1288], ["Ti", "2h", 0.5, 0.5, 0.3762], ["O", "1c", 0.5, 0.5, 0], ["O", "1d", 0.5, 0.5, 0.5], ["O", "2h", 0.5, 0.5, 0.2522], ["O", "4i", 0, 0.5, 0.1305], ["O", "4i", 0, 0.5, 0.3762]], "relaxed_in": "r²SCAN", "starting_structure": "a calculated one from the Materials Project"}, "values": {"has_imaginary_modes": true, "most_imaginary_frequency_cm-1": -133, "most_imaginary_at": "Γ", "highest_frequency_cm-1": 828, "optical_frequencies_at_gamma_cm-1": [-133, -127, -127, -92, -92, -73, -73, -20, -20, 97, 97, 99, 99, 109, 109, 127, 133, 155, 155, 159, 159, 162, 167, 176, 176, 184, 184, 221, 236, 257, 257, 261, 279, 281, 285, 285, 288, 300, 300, 306, 338, 338, 482, 482, 496, 497, 497, 500, 506, 506, 511, 520, 520, 546, 687, 769, 777], "highest_longitudinal_frequency_at_gamma_cm-1": 779, "frequencies_at_zone_boundary_cm-1": {"Z": [-117, -117, -108, -108, -62, -62, -31, -31, 50, 50, 55, 55, 77, 80, 109, 109, 113, 113, 154, 155, 155, 160, 161, 161, 176, 179, 179, 180, 180, 188, 259, 259, 263, 263, 270, 274, 277, 277, 294, 305, 310, 310, 334, 334, 476, 476, 486, 486, 490, 490, 510, 510, 519, 519, 527, 534, 640, 769, 774, 780], "X": [-69, -41, 25, 50, 60, 92, 106, 108, 108, 109, 110, 113, 114, 115, 115, 117, 119, 164, 172, 176, 181, 216, 237, 241, 246, 267, 272, 274, 274, 285, 286, 311, 325, 328, 330, 339, 345, 348, 349, 353, 405, 409, 422, 443, 457, 466, 473, 474, 475, 486, 490, 505, 507, 521, 523, 544, 729, 751, 777, 796], "R": [-27, -7, 50, 60, 84, 94, 106, 107, 108, 109, 112, 114, 114, 115, 115, 117, 119, 157, 188, 195, 206, 214, 224, 237, 243, 266, 267, 268, 272, 274, 287, 297, 297, 325, 328, 336, 339, 345, 366, 366, 419, 431, 434, 439, 443, 447, 465, 474, 484, 496, 499, 501, 502, 508, 536, 540, 737, 742, 777, 797], "M": [-25, 27, 52, 52, 62, 108, 112, 112, 123, 123, 123, 124, 125, 125, 130, 136, 136, 137, 145, 161, 161, 203, 203, 282, 282, 286, 287, 338, 338, 383, 391, 391, 392, 392, 424, 424, 428, 439, 439, 441, 442, 453, 454, 457, 457, 458, 458, 464, 464, 464, 470, 473, 474, 474, 474, 477, 782, 794, 813, 827], "A": [27, 61, 69, 69, 112, 114, 114, 114, 116, 116, 130, 130, 130, 132, 133, 133, 134, 134, 138, 138, 145, 176, 229, 229, 264, 264, 358, 358, 363, 365, 365, 378, 411, 413, 413, 414, 414, 444, 444, 444, 445, 447, 450, 453, 453, 458, 465, 466, 466, 469, 469, 472, 472, 472, 474, 476, 786, 789, 813, 828]}, "dispersion_cm-1": {"(ζ, 0, 0)": {"ζ = 0": [-133, -127, -92, -92, -73, -73, -20, -20, 0, 0, 0, 97, 97, 99, 99, 109, 109, 127, 133, 155, 155, 159, 159, 162, 167, 176, 176, 184, 184, 221, 236, 257, 257, 261, 279, 281, 285, 285, 288, 300, 300, 306, 337, 338, 467, 482, 482, 496, 497, 500, 500, 506, 506, 511, 520, 546, 687, 744, 769, 777], "ζ = 1/4*": [-100, -27, 45, 58, 76, 85, 85, 93, 102, 108, 109, 120, 121, 123, 126, 127, 128, 160, 164, 167, 174, 204, 207, 226, 228, 231, 239, 248, 248, 251, 259, 282, 284, 288, 291, 294, 301, 302, 311, 336, 345, 352, 353, 407, 466, 468, 487, 492, 496, 496, 497, 501, 511, 513, 519, 523, 735, 755, 783, 786], "ζ = 1/2": [-69, -41, 25, 50, 60, 92, 106, 108, 108, 109, 110, 113, 114, 115, 115, 117, 119, 164, 172, 176, 181, 216, 237, 241, 246, 267, 272, 274, 274, 285, 286, 311, 325, 328, 330, 339, 345, 348, 349, 353, 405, 409, 422, 443, 457, 466, 473, 474, 475, 486, 490, 505, 507, 521, 523, 544, 729, 751, 777, 796]}, "(ζ, ζ, 0)": {"ζ = 0": [-133, -127, -92, -92, -73, -73, -20, -20, 0, 0, 0, 97, 97, 99, 99, 109, 109, 127, 133, 155, 155, 159, 159, 162, 167, 176, 176, 184, 184, 221, 236, 257, 257, 261, 279, 281, 285, 285, 288, 300, 300, 306, 337, 338, 467, 482, 482, 496, 497, 500, 500, 506, 506, 511, 520, 546, 687, 744, 769, 777], "ζ = 1/4": [-69, 90, 106, 106, 106, 108, 109, 109, 113, 113, 116, 122, 127, 162, 166, 168, 169, 170, 184, 203, 206, 208, 212, 217, 249, 263, 282, 289, 292, 294, 296, 299, 301, 306, 310, 324, 352, 370, 375, 375, 378, 392, 393, 410, 449, 472, 487, 489, 490, 493, 498, 498, 501, 508, 508, 512, 764, 768, 799, 808], "ζ = 1/2": [-25, 27, 52, 52, 62, 108, 112, 112, 123, 123, 123, 124, 125, 125, 130, 136, 136, 137, 145, 161, 161, 203, 203, 282, 282, 286, 287, 338, 338, 383, 391, 391, 392, 392, 424, 424, 428, 439, 439, 441, 442, 453, 454, 457, 457, 458, 458, 464, 464, 464, 470, 473, 474, 474, 474, 477, 782, 794, 813, 827]}, "(0, 0, ζ)": {"ζ = 0": [-127, -127, -92, -92, -73, -73, -20, -20, 0, 0, 0, 97, 97, 99, 99, 109, 109, 126, 133, 155, 155, 159, 159, 162, 167, 176, 176, 184, 184, 221, 235, 257, 257, 261, 279, 281, 285, 285, 288, 300, 300, 306, 338, 338, 466, 482, 482, 497, 497, 500, 502, 506, 506, 520, 520, 546, 639, 767, 777, 779], "ζ = 1/4*": [-124, -124, -99, -99, -67, -67, -26, -26, 26, 26, 41, 78, 78, 107, 108, 108, 111, 111, 146, 155, 155, 160, 160, 164, 167, 177, 177, 182, 182, 204, 250, 258, 258, 262, 276, 278, 280, 280, 291, 305, 306, 306, 336, 336, 468, 483, 483, 487, 494, 494, 508, 508, 516, 520, 520, 542, 639, 768, 775, 780], "ζ = 1/2": [-117, -117, -108, -108, -62, -62, -31, -31, 50, 50, 55, 55, 77, 80, 109, 109, 113, 113, 154, 155, 155, 160, 161, 161, 176, 179, 179, 180, 180, 188, 259, 259, 263, 263, 270, 274, 277, 277, 294, 305, 310, 310, 334, 334, 476, 476, 486, 486, 490, 490, 510, 510, 519, 519, 527, 534, 640, 769, 774, 780]}}, "density_of_states": {"bin_width_cm-1": 50, "percent_of_modes": [1, 6, 18, 9, 9, 8, 8, 7, 6, 12, 7, 0, 0, 0, 1, 4, 1], "percent_imaginary": 1.4}, "mean_frequency_cm-1": null, "zero_point_energy_meV_per_atom": null, "vibrational_entropy_J_per_K_mol_atoms": null, "isochoric_heat_capacity_J_per_K_mol_atoms": null}, "ground_state": {"method": "r²SCAN", "program": "our DFT code", "energy_above_hull_meV_per_atom": 4, "magnetic_order": "none"}, "notes_on_the_results": {"notes": ["There are imaginary modes at 6 of the 8 wavevectors that were calculated. The lowest calculated mode is 133i cm⁻¹ at Γ. It has 60% of its kinetic energy on O and 37% on Ti, and moves the atoms mostly along c. O moves furthest. So the crystal would distort at 0 K, unless zero-point motion prevents it. Heat can make such a structure stable, which harmonic phonons can't show.", "The sums over the modes don't count as values, since they need every mode to be real. With every imaginary mode, which is 1.4% of all, taken as a real one of the same size, the sums over the zone give a mean frequency of 312 cm⁻¹, a zero-point energy of 58.0 meV per atom, and at 298 K an entropy of 22.8 and a heat capacity of 20.1 J/(K·mol of atoms). The lowest gap in the spectrum runs from 546 to 639 cm⁻¹."]}, "run_times": {"this_property": ["Our DFT code, r²SCAN single point (20 atoms, 128 k-points): 30 s on 4 vCPUs (AMD EPYC).", "Our DFT code, r²SCAN single point, 82 runs: from 13 s (20 atoms, 128 k-points) to 3.1 min (80 atoms, 32 k-points) on 16 vCPUs (AMD EPYC), summing to 85 min.", "Our DFT code, r²SCAN DFPT permittivity and Born charges with their ground state (20 atoms, 64 k-points, further k-points of its own for the field's response): 22 s on 16 vCPUs (AMD EPYC).", "phonopy, phonon spectrum and thermal properties from given force constants (20 atoms): 5 s on 4 vCPUs (Intel Xeon).", "phonopy, phonon density of states from given force constants (20 atoms): 3 s on 4 vCPUs (AMD EPYC).", "phonopy, phonon dispersion from given force constants (20 atoms): 3 s on 4 vCPUs (AMD EPYC).", "Together these used 23 vCPU-hours."]}}